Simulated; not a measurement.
{"formula": "NaBr", "space_group": "Fm-3m", "property": "the elastic constants, and the bulk, shear and Young's moduli, in a hybrid", "method": {"name": "small strains in a hybrid, starting from the crystal as relaxed in PBE0", "program": "dft", "run_in": "PBE0", "as_run": ["The DFT code strained the relaxed crystal in PBE0. Its stresses are corrected for a coarse k-mesh by runs of r²SCAN."], "in_general": "The crystal is strained slightly along each independent direction, in the hybrid that relaxed it and its own magnetic order. Each cell's atoms are relaxed on a coarse k-mesh, and r²SCAN's change of stress on a fine one corrects for that, except in a magnetic or correlated insulator, or where a strain nearly closes r²SCAN's gap. The moduli are Hill's means at 0 K. The DFT code relaxes the crystal and each strained cell's atoms, and gives the stresses. Our own scripts combine them and fit the constants."}, "notes": ["The DFT code strained the relaxed crystal in PBE0. Its stresses are corrected for a coarse k-mesh by runs of r²SCAN."], "structure": {"cell": {"a": 5.989}, "sites": [["Na", "4a", 0, 0, 0], ["Br", "4b", 0.5, 0.5, 0.5]], "relaxed_in": "PBE0", "starting_structure": "a measured one from the Crystallography Open Database"}, "values": {"bulk_modulus_in_GPa": 20, "shear_modulus_in_GPa": 12, "Young's_modulus_in_GPa": 30}, "notes_on_the_results": {"notes": ["Elastic constants in GPa (atoms relaxed under strains of about 1%): C₁₁ = 41.4, C₁₂ = 10.0, C₄₄ = 10.2.", "A polycrystal, by Hill's mean: bulk modulus 20.5 GPa, shear modulus 12.2 GPa, Young's modulus 30.5 GPa, Poisson's ratio 0.25.", "Held at the hybrid's lattice and not its own, and with its atoms relaxed, r²SCAN gives a bulk modulus of 20.3 GPa and a shear modulus of 12.8 GPa."]}, "run_times": {"this_calculation": ["r²SCAN relaxation in a fixed cell for the elastic constants, 3 runs (2 atoms, 7×7×7 k-mesh, 1 step): 2 to 5 s each on 4 vCPUs (AMD EPYC), summing to 9 s.", "PBE0 relaxation in a fixed cell for the elastic constants, 2 runs (2 atoms, 4×4×4 k-mesh, 1 step): 3 to 4 s each on 16 vCPUs (AMD EPYC).", "r²SCAN single point for the elastic constants, 4 runs (2 atoms): from 1 s (4×4×4 k-mesh) to 1 s (7×7×7 k-mesh) on 4 vCPUs (AMD EPYC), summing to 4 s.", "Together these used 2.7 vCPU-minutes."]}}